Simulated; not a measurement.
{"reaction": "[MoCl₃(OH)(H₂O)₂] + Cl⁻ + H⁺ ⇌ [MoCl₄(H₂O)₂] + H₂O", "what": "Exchange of hydroxide, oxide or water for Cl⁻, and a proton, to give Mo(IV) with 4 × chloride, at a net charge of 0", "ligand": {"name": "chloride", "as_a_neutral_molecule": "HCl", "SMILES_without_its_movable_protons,_and_with_its_donors_numbered": "[Cl-:1]"}, "about": "An equilibrium in water at 25 °C and infinite dilution, of the sort that decides what wet etches, cleans and polishes dissolve and keep in solution. A complex here has one central atom, and is given in its lowest form found, with whatever number of bound waters that has. Ions and ligands are crossed to fill series, so many of these species would really precipitate, polymerise or react further, or form too slowly to be seen, and none of that is considered.", "series": ["Exchange of hydroxide, oxide or water for Cl⁻, and a proton, to give M(IV) with 4 × chloride, at a net charge of 0", "Exchange of hydroxide, oxide or water for L, with a charge of −1, and a proton, to give Mo(IV) with 4 × L, at a net charge of 0", "Exchange of hydroxide, oxide or water for Cl⁻, and a proton, to give Mo(IV) with n × chloride, at a net charge of 0", "Exchange of hydroxide, oxide or water for Cl⁻, and a proton, to give Mo(IV) with 4 × chloride, at a net charge of q"], "method": {"solvent": "There are two models of the water, both inside a continuum. The fuller one gives each solute 12 explicit outer waters, beyond any that are bound to its centre. The other has no outer waters. The continuum has no hydrogen bonds, and hydrates small or highly charged ions too weakly, so without outer waters a reaction that neutralises charge is often too favourable by many powers of ten.", "structures": "The learned potential OrbMol-v2, with a cheap continuum and corrections from DFT, searched the number of bound waters, the donors, the protons' places, the shape and the conformation. The lowest forms were then relaxed in B3LYP-D4 by PySCF, in C-PCM water with SMD's radii, with def2-SVP on H to F, def2-TZVP on heavier atoms (less the main groups' f functions), and diffuse functions on N, chalcogens and halogens. They were ranked by their free energy in ωB97M-V, the main method, less 8 kJ/mol for each bound water, which is our estimate of its gain from outer waters. The lowest was given outer waters, as were any close second and any likely form with one or two more bound waters, which may last only among outer ones. The lowest of those was then taken, by that method and the potential's vibrations, or by DFT's own where those were in doubt. It's used in every method. The model with no outer waters uses the form from which that cluster was begun, which needn't be its own lowest. Except under its clusters, a species is described below as it is with no outer waters.", "outer_waters": "The learned potential searched about 250 arrangements of the outer waters on that form, and B3LYP-D4 relaxed the whole of the likeliest cluster in which the solute keeps its protons and ligands. Its vibrations are from one-sided differences of DFT's forces, less the potential's estimate of their anharmonic error. A solute X has the chemical potential of X(H₂O)₁₂, less that of (H₂O)₁₂ at a twelfth of the liquid's concentration. One minimum so stands for the liquid's many arrangements. Bound waters may come off as it relaxes, which leaves more than 12 outer ones, and those further ones are subtracted at water's own chemical potential. The solute's conformation isn't searched again among the waters, so it may keep an inner hydrogen bond that they would really open. A free ligand, or an ion with only water's ligands, usually has the mean of two or three independent searches. Any CCSD(T) value with outer waters is ωB97M-V's, plus what CCSD(T) changes in the reaction without them, in which each proton is for this counted as H₃O⁺ less H₂O. There is none if a species has another form among the waters.", "free_energies": "All methods share the terms for nuclear motion: a rigid rotor with B3LYP-D4's unscaled harmonic vibrations, from differences of its forces, with Grimme's free-rotor entropy for modes under about 100 cm⁻¹. Small imaginary wavenumbers, which waters' nearly free turns often give, count as real. The terms include the spin's multiplicity and the symmetry number, which for a complex and its clusters is that of its donors on the nearest ideal polyhedron, halved if it's chiral and its ligand isn't. A linear complex has the whole molecule's, if that is larger. Other forms, conformers and orbital degeneracy aren't counted. Solutes are at 1 mol/L, and water is the pure liquid.", "stand_ins": "So it searched again, with a closed-shell element standing in for the centre, for the outer waters of [MoCl₃(OH)(H₂O)₂], and for the outer waters of [MoCl₄(H₂O)₂]. DFT relaxed both results with the real element, and the second was taken if it was clearly lower or a new form.", "energies": "Final energies are single points by PySCF, in the def2-TZVPD basis with density fitting, in SMD's continuum of water at 25 °C, with SMD18's radii for Br and I and at least 2 Å for each metal. Elements past Kr have def2's scalar-relativistic core potentials, and there is no other relativity, no spin–orbit coupling and no counterpoise correction. The second continuum is C-PCM, with 1.2 times the van der Waals radii (1.32 Å for H, and at least 2.4 Å for metals) and no surface tensions. The values in a vacuum are on the same structures. There most ions with two or more negative charges don't bind their last electrons, which only the basis holds in. Open shells are unrestricted. Several fillings of the centre's open shell were tried where its levels lie close.", "water": "With outer waters, a water molecule's chemical potential is the step from (H₂O)₁₂ to (H₂O)₁₃, by the means of about 16 searches of each. Without them, it's that of one molecule in the continuum, at 55.34 mol/L.", "protons": "With outer waters, the proton's chemical potential is calculated, as the step from (H₂O)₁₂ to H⁺(H₂O)₁₂. Without them it isn't calculated: its hydration free energy is −1112.5 kJ/mol, which Tissandier and colleagues derived from measurements (as given by Kelly, Cramer and Truhlar, J. Phys. Chem. B 111, 408).", "properties": "Charges, spins and Wiberg's bond orders are of ωB97M-V's orbitals in SMD, in intrinsic atomic orbitals that are built on the free atoms' Hartree–Fock orbitals. The frontier levels are that calculation's too, where the lowest empty one is often a diffuse state, and the dipole is about the centre of mass.", "tests": "Of 464 species that were searched again with twice the starts, 13 came out over 14 kJ/mol lower with outer waters, which is 2.5 powers of ten in a constant, and 13 as much higher. The largest fall was 25 kJ/mol. Of 925 searches of outer waters on ions that had several, 1 ended over 25 kJ/mol above their middle one, or the lower of two. Such a stray is left out, but wouldn't be noticed in a complex with a ligand, which nearly always has only one. In 189 reactions with no outer waters, ωB97M-V/def2-QZVPPD was 2.9 kJ/mol from the main method on average (4.2% of their free energies' mean size). In 189 reactions with no outer waters, ωB97M-V by Psi4 was 0.9 kJ/mol from the main method on average (1.3% of their free energies' mean size).", "runs": "The runs below include those on rival forms, whose warnings needn't apply to the forms that are used."}, "results": [{"model": "with 12 outer waters", "equation": "[MoCl₃(OH)(H₂O)₂] + Cl⁻ + H⁺ ⇌ [MoCl₄(H₂O)₂] + H₂O", "known_error": "We found too few measured constants of this sort to check it. As a rough guide, this is the check of our binding constants. Against 553 binding constants that were measured, or follow from measured constants, ωB97M-V's values with 12 outer waters were 2.5 powers of ten off on average (50% of their mean size), with a mean error of +1.8.", "scatter": "Independent searches of one solute's outer waters scatter by about 6 kJ/mol, which here is a standard deviation of about 1.5 in the value.", "log₁₀ K of exchange": {"ωB97M-V": -5.4, "PBE0-D3(BJ)": -5.0, "r²SCAN-D4": -5.9}, "agreement": "The 3 methods agree in sign, and span 0.9, or 17% of ωB97M-V's value. They share the structures and the model of the water, whose errors aren't in that spread."}, {"model": "with no outer waters", "equation": "[MoCl₃(OH)(H₂O)₂] + Cl⁻ + H⁺ ⇌ [MoCl₄(H₂O)₂] + H₂O", "known_error": "We found too few measured constants of this sort to check it. As a rough guide, this is the check of our binding constants. Against 553 binding constants that were measured, or follow from measured constants, ωB97M-V's values with no outer waters were 9.3 powers of ten off on average (185% of their mean size), with a mean error of +9.3.", "log₁₀ K of exchange": {"ωB97M-V": -0.9, "PBE0-D3(BJ)": 3.5, "r²SCAN-D4": 2.0, "LC-ωPBE-D3(BJ)": 1.9}, "agreement": "The 4 methods differ in sign, and span 4.4. They share the structures and the model of the water, whose errors aren't in that spread.", "in_another_continuum": {"ωB97M-V in C-PCM": -5.4}}], "free_energy's_parts_kJ_per_mol": {"ωB97M-V energy in a vacuum": -1421.1, "ωB97M-V SMD solvation": 265.2, "the protons' cited hydration": 1112.5, "B3LYP-D4 nuclear motion, with spin and symmetry": 48.4, "total with no outer waters": 5.1, "ωB97M-V change to the model with outer waters": 25.5, "total with 12 outer waters": 30.6}, "species": [{"species": "[MoCl₃(OH)(H₂O)₂]", "spin": "triplet", "spins_tried": ["triplet", "singlet"], "ωB97M-V_⟨S²⟩": 2.014, "coordination_number": 6, "shape": "octahedral", "opposite_each_other": ["Cl and Cl", "Cl and H₂O", "H₂O and OH"], "bonds_to_the_centre": [{"donor": "Cl", "B3LYP-D4_lengths_Å": [2.365, 2.368, 2.38], "ωB97M-V_bond_orders": [0.71, 0.7, 0.7]}, {"donor": "OH", "B3LYP-D4_lengths_Å": [1.874], "ωB97M-V_bond_orders": [1.05]}, {"donor": "H₂O", "B3LYP-D4_lengths_Å": [2.206, 2.289], "ωB97M-V_bond_orders": [0.28, 0.24]}], "ωB97M-V_charges_e": {"Mo": 1.41, "Cl, on average": -0.49, "H₂O, on average": 0.17, "OH": -0.28}, "ωB97M-V_spin_on_the_centre": 1.86, "most_positive_proton": {"on": "O", "ωB97M-V_charge_e": 0.443, "B3LYP-D4_bond_length_Å": 0.973}, "ωB97M-V_levels_eV": {"highest filled": -9.069, "lowest empty": -1.25}, "ωB97M-V_dipole_D": 13.94, "ωB97M-V_SMD_solvation_energy_kJ_per_mol": -130.2, "B3LYP-D4_zero_point_energy_kJ_per_mol": 173.3, "symmetry_number": 1, "searched": {"relaxations by the learned potential": 352, "constitutions ranked by DFT": 18, "forms that DFT began to relax": 18}, "other_forms": [{"form": "[MoCl₃(OH)(H₂O)₂]", "spin": "singlet", "shape": "octahedral", "donors": {"Cl": 3, "OH": 1, "H₂O": 2}, "free_energy_above_it_with_no_outer_waters_kJ_per_mol": {"ωB97M-V": 68.4, "PBE0-D3(BJ)": 87.7, "r²SCAN-D4": 98.9, "LC-ωPBE-D3(BJ)": 84.9}}], "its_clusters_with_outer_waters": [{"hydrogen_bonds_given_to_the_outer_waters": 5, "hydrogen_bonds_taken_from_them": 3, "ωB97M-V_charge_on_them_e": 0.35, "B3LYP-D4_bonds_to_the_centre_Å": {"Cl": [2.359, 2.432, 2.458], "OH": [1.877], "H₂O": [2.138, 2.142]}, "ωB97M-V_chemical_potential_less_that_with_no_outer_waters_kJ_per_mol": -26.7}]}, {"species": "Cl⁻", "spin": "singlet", "ωB97M-V_most_negative_donor's_charge_e": -1.0, "ωB97M-V_levels_eV": {"highest filled": -8.9, "lowest empty": 2.17}, "ωB97M-V_dipole_D": 0.0, "ωB97M-V_SMD_solvation_energy_kJ_per_mol": -269.7, "B3LYP-D4_zero_point_energy_kJ_per_mol": 0.0, "symmetry_number": 1, "its_clusters_with_outer_waters": [{"hydrogen_bonds_given_to_the_outer_waters": 0, "hydrogen_bonds_taken_from_them": 4, "ωB97M-V_charge_on_them_e": -0.25, "ωB97M-V_chemical_potential_less_that_with_no_outer_waters_kJ_per_mol": -32.2}, {"hydrogen_bonds_given_to_the_outer_waters": 0, "hydrogen_bonds_taken_from_them": 4, "ωB97M-V_charge_on_them_e": -0.27, "ωB97M-V_chemical_potential_less_that_with_no_outer_waters_kJ_per_mol": -30.5}, {"hydrogen_bonds_given_to_the_outer_waters": 0, "hydrogen_bonds_taken_from_them": 4, "ωB97M-V_charge_on_them_e": -0.26, "ωB97M-V_chemical_potential_less_that_with_no_outer_waters_kJ_per_mol": -31.9}]}, {"species": "[MoCl₄(H₂O)₂]", "spin": "triplet", "spins_tried": ["triplet", "singlet"], "ωB97M-V_⟨S²⟩": 2.015, "coordination_number": 6, "shape": "distorted octahedral", "opposite_each_other": ["Cl and Cl", "Cl and H₂O", "Cl and H₂O"], "bonds_to_the_centre": [{"donor": "Cl", "B3LYP-D4_lengths_Å": [2.324, 2.325, 2.341, 2.342], "ωB97M-V_bond_orders": [0.84, 0.83, 0.79, 0.79]}, {"donor": "H₂O", "B3LYP-D4_lengths_Å": [2.234, 2.235], "ωB97M-V_bond_orders": [0.28, 0.28]}], "ωB97M-V_charges_e": {"Mo": 1.28, "Cl, on average": -0.41, "H₂O, on average": 0.18}, "ωB97M-V_spin_on_the_centre": 1.83, "most_positive_proton": {"on": "O", "ωB97M-V_charge_e": 0.442, "B3LYP-D4_bond_length_Å": 0.973}, "ωB97M-V_levels_eV": {"highest filled": -9.296, "lowest empty": -2.22}, "ωB97M-V_dipole_D": 12.79, "ωB97M-V_SMD_solvation_energy_kJ_per_mol": -103.8, "B3LYP-D4_zero_point_energy_kJ_per_mol": 143.1, "symmetry_number": 2, "searched": {"relaxations by the learned potential": 352, "constitutions ranked by DFT": 12, "forms that DFT began to relax": 15}, "B3LYP-D4_harmonic_wavenumbers_cm⁻¹": "87 96 107 112 130 145 154 165 172 204 206 295 298 324 342 346 361 408 440 658 670 1582 1586 3719 3721 3794 3795", "B3LYP-D4_atoms_Å": "Mo 0.000 0.000 0.000; Cl -0.540 2.264 -0.256; Cl 1.286 -1.802 0.760; Cl -2.103 -0.803 0.581; Cl -0.260 -0.669 -2.212; O 2.032 0.759 -0.541; O 0.255 0.656 2.120; H 2.157 1.720 -0.620; H 2.794 0.426 -0.034; H 0.408 1.600 2.299; H 0.878 0.166 2.685", "its_clusters_with_outer_waters": [{"hydrogen_bonds_given_to_the_outer_waters": 4, "hydrogen_bonds_taken_from_them": 2, "ωB97M-V_charge_on_them_e": 0.38, "B3LYP-D4_bonds_to_the_centre_Å": {"Cl": [2.339, 2.34, 2.418, 2.435], "H₂O": [2.069, 2.096]}, "ωB97M-V_chemical_potential_less_that_with_no_outer_waters_kJ_per_mol": -34.8}], "the_first_cluster's_B3LYP-D4_atoms_Å": "Mo 0.000 0.000 0.000; Cl -0.652 2.145 -0.906; Cl 0.893 -2.041 0.984; Cl -2.058 -0.284 1.075; Cl -0.564 -1.110 -1.982; O 1.913 0.350 -0.783; O 0.756 1.017 1.636; H 2.157 1.277 -1.107; H 2.734 0.002 -0.285; H 0.915 2.024 1.583; H 1.541 0.640 2.148; O 2.960 0.264 2.817; H 2.975 -0.382 3.538; H 3.446 -0.142 2.056; O 3.912 2.898 2.291; H 3.670 2.017 2.646; H 4.382 2.695 1.451; O 5.004 2.161 -0.170; H 5.841 2.478 -0.539; H 4.298 2.427 -0.807; O 4.075 -0.335 0.448; H 4.521 -1.109 0.022; H 4.603 0.467 0.221; O 2.776 2.644 -1.694; H 2.231 3.422 -1.497; H 2.771 2.540 -2.685; O 5.420 -0.710 -3.086; H 4.447 -0.583 -3.234; H 5.736 0.143 -2.753; O 2.703 2.065 -4.321; H 2.701 1.089 -4.170; H 3.523 2.247 -4.805; O 1.370 3.524 1.593; H 2.336 3.409 1.805; H 1.338 3.865 0.686; O 2.721 -0.512 -3.429; H 2.440 -1.426 -3.689; H 2.351 -0.367 -2.537; O 2.667 -3.614 -1.281; H 2.091 -3.119 -0.667; H 3.560 -3.214 -1.162; O 2.018 -3.106 -3.881; H 2.656 -3.588 -4.428; H 2.236 -3.358 -2.946; O 5.129 -2.380 -0.984; H 5.935 -2.864 -0.749; H 5.351 -1.828 -1.781"}], "run_times": ["a search by a learned potential (OrbMol-v2, with a cheap continuum), with single points and forces by B3LYP-D4 in C-PCM water in PySCF, 4 runs (14 to 15 atoms): 143 to 254 s each on 8 vCPUs (AMD EPYC, Intel Xeon).", "relaxation of the likeliest forms by B3LYP-D4 in C-PCM water, in PySCF, 4 runs (14 to 15 atoms): 444 to 580 s each on 8 vCPUs (AMD EPYC).", "a search by a learned potential (OrbMol-v2, with a cheap continuum), with single points by B3LYP-D4 in C-PCM water in PySCF (3 atoms): 18 s on 8 vCPUs (AMD EPYC).", "relaxation of the likeliest forms by B3LYP-D4 in C-PCM water, in PySCF (3 atoms): 17 s on 4 vCPUs (AMD EPYC).", "vibrations by B3LYP-D4 in C-PCM water, in PySCF (3 atoms): 5 s on 4 vCPUs (AMD EPYC).", "def2-TZVPD single points in PySCF, in four functionals in SMD water, and in ωB97M-V also in C-PCM and a vacuum, 15 runs (1 to 12 atoms): 9 to 738 s each on 4 vCPUs (AMD EPYC, Intel Xeon).", "vibrations by B3LYP-D4 in C-PCM water, in PySCF, 3 runs (11 to 12 atoms): 145 to 178 s each on 16 vCPUs (AMD EPYC).", "a search of outer waters by a learned potential (OrbMol-v2, with a cheap continuum), 5 runs (37 to 48 atoms): 419 to 925 s each on 32 vCPUs (AMD EPYC).", "relaxation with outer waters by B3LYP-D4 in C-PCM water, in PySCF, 7 runs (37 to 48 atoms): 310 to 2,519 s each on 16 vCPUs (AMD EPYC, Intel Xeon).", "a search of outer waters by a learned potential (OrbMol-v2, with a cheap continuum), with a closed-shell stand-in for the centre, 2 runs (47 to 48 atoms): 948 to 1,233 s each on 32 vCPUs (AMD EPYC).", "vibrations with outer waters by B3LYP-D4 in C-PCM water, in PySCF, 9 runs (37 to 48 atoms): 642 to 2,681 s each on 32 vCPUs (AMD EPYC, Intel Xeon).", "def2-TZVPD single points in PySCF, in three functionals in SMD water, 2 runs (47 to 48 atoms): 1,531 to 1,803 s each on 16 vCPUs (AMD EPYC).", "single point by B3LYP-D4 in C-PCM water, in PySCF (1 atoms): 11 s on 4 vCPUs (AMD EPYC).", "def2-TZVPD single points in PySCF, in three functionals in SMD water, 3 runs (37 atoms): 535 to 639 s each on 8 vCPUs (AMD EPYC, Intel Xeon)."]}